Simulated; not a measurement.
{"material": "amorphous SiO₂/largely crystalline HfO₂ with an oxide layer of 75% Al and 25% Sr", "family": "dipole layers between amorphous silica and largely crystalline hafnia", "design": {"dopant": "Al", "codopant": "Sr", "share": 25}, "added_cations_1e14_per_cm2": {"Al": 5.44, "Sr": 1.81}, "method": "Learned potentials made this structure. NEP89 quenched the two films, and PET-MAD relaxed them, and then, with every mass set to 25 u, melted the middle of the stack at 5000 K, held it at 3200 K for 4.5 ps, cooled it to 1400 K in 9 ps and then to 100 K, and relaxed it. r²SCAN at 500 eV (PAW, Γ point, dipole correction) then relaxed it for up to 12 steps, towards 0.12 eV/Å. Atoms tagged 0 stayed where the potentials put them, and those tagged 2 moved as one body. The undoped stacks' and crystalline oxides' values were calculated beforehand in the DFT code, with the same PAW files. A threshold shift is the vacuum step of a blank, which is the same stack with a layer of HfO₂, less this stack's.", "check_against_measurements": "This method missed its check: for six elements, differences between mean shifts were 0.32 V off, where 0.25 was allowed and predicting no change gives 0.44. That supports a large change's direction, and not its size. The other quantities are unchecked. Measured with Al alone, in other stacks: +40 mV for each 10¹⁴/cm² (Suarez-Segovia et al., IEEE Electron Device Letters), and +0.12 V for 0.56 nm of its oxide (Zheng et al., IEEE Transactions on Electron Devices, 2022). Measured with Sr alone, in other stacks: the most negative of five caps of unknown dose (Kirsch et al., Applied Physics Letters, 2008), whose shifts were 0.25 to 0.6 V in size (Sivasubramani et al., VLSI Symposium 2007).", "limits": "There is no silicon channel, gate metal or fixed charge, and the layer was put at the interface by hand. The potentials have no explicit long-range electrostatics. PET-MAD's energies favour large dipoles more than r²SCAN's do, so it probably exaggerates differences between layers. The slab's free faces can set its gap. The melt's height is fixed by an assumed volume for each oxide, which the added thickness mostly repeats.", "note": "This is one small glass. Its step scatters from glass to glass by 0.6 to 1.2 V, depending on the layer, so only the mean of many is a prediction. A state's shares are as the DFT code divides it among the atoms, and another division would give other shares.", "zero_of_the_shifts": "The blank only adds HfO₂ to HfO₂, which should shift nothing, yet its vacuum step lies 0.26 ± 0.05 V from that of the stack with no layer, for an unknown cause. So the zero of these shifts is unsure by about that much, and those from the blank were mostly more negative than the measured ones. This layer's mean shift is negative from the blank and positive from the stack with no layer, so the calculation doesn't show which way it moves a threshold.", "threshold_shift_of_all_cells_V": {"mean": -0.218, "standard_error": 0.081, "cells": 128, "mean_from_the_stack_with_no_layer": 0.046}, "r2SCAN": {"vacuum_step_hafnia_less_silica_eV": 0.631, "slab_gap_eV": 3.016, "highest_filled_state_shares": {"O": 0.95, "Si": 0.0, "Hf": 0.01, "Sr": 0.0, "Al": 0.04}, "lowest_empty_state_shares": {"O": 0.7, "Si": 0.3, "Hf": 0.0, "Sr": 0.0, "Al": 0.0}, "threshold_shift_V": -1.179, "largest_force_left_eV_per_angstrom": 0.101, "dopants": {"Al": {"effective_coordination_number": 4.07, "oxygen_bond_angstrom": 1.792, "share_of_its_oxygens_on_Si": 0.18, "share_of_its_oxygens_on_Hf": 0.53}, "Sr": {"effective_coordination_number": 5.67, "oxygen_bond_angstrom": 2.533, "share_of_its_oxygens_on_Si": 0.23, "share_of_its_oxygens_on_Hf": 0.62}}, "Si_O_Si_bridges": 44, "oxygens_on_one_Si": 7, "O_O_bonds": 0}, "structure_from_the_learned_potentials": {"cell_angstrom": [10.5, 10.5, 29.0], "elements": "O O Si Si O O O O O Si O O O Si Si Si O O Si O Si O O Si O Si O Si O O O O O O O Si Si O Si O Si Si Si O O O Si Si O Si O O O O Si O O Si O O O O O O Si O O O O O Si O Hf O O O O Hf Hf Hf O O O O O Hf O Hf O Hf O O O O Hf Hf O O Hf O O O Hf Hf Hf O O O O Hf O O Hf O O Hf Hf O O O O O O O O Hf O Hf O O O O Hf O O O Hf Hf O Hf O O Hf O O Sr O O O Al Al Sr O Al O O Al Al Al O O O O", "tags": "0101110001010011111010110011101101100000001000010100000110111011010100112212122211112121211122221212111212221122211211221221111211121221222112121111111111111111111", "positions_angstrom": [[4.548, 9.423, 6.434], [9.805, 3.518, 9.637], [1.286, 8.733, 9.043], [0.788, 2.612, 9.871], [4.873, 3.892, 13.642], [4.488, 10.188, 9.736], [8.358, 1.677, 8.604], [8.595, 7.397, 7.898], [8.01, 4.345, 7.709], [4.232, 6.485, 10.408], [7.079, 8.586, 5.944], [1.726, 0.048, 12.624], [4.397, 6.359, 8.821], [4.321, 5.8, 7.324], [5.203, 9.419, 11.009], [3.302, 0.657, 12.483], [8.828, 8.302, 10.444], [4.528, 6.253, 16.22], [9.36, 4.798, 10.96], [0.946, 1.65, 8.586], [9.343, 7.265, 9.333], [2.76, 8.645, 8.356], [5.987, 1.626, 9.837], [4.168, 5.049, 12.832], [8.089, 6.135, 5.718], [7.242, 4.876, 6.365], [6.804, 9.72, 11.158], [4.372, 1.32, 9.765], [4.354, 9.933, 12.292], [6.336, 0.711, 5.462], [4.932, 7.855, 10.829], [2.609, 6.357, 10.639], [6.229, 2.314, 7.502], [4.857, 5.321, 11.354], [2.634, 4.549, 12.502], [0.662, 1.818, 6.976], [0.393, 9.435, 6.368], [3.767, 2.085, 8.436], [6.037, 2.273, 5.904], [2.039, 2.406, 6.4], [8.977, 3.139, 8.173], [6.831, 1.205, 8.502], [0.55, 0.087, 11.489], [0.237, 0.528, 6.069], [6.647, 10.227, 7.881], [4.456, 2.57, 5.763], [3.451, 2.866, 7.019], [8.263, 9.169, 11.71], [1.895, 8.942, 5.927], [1.868, 5.015, 11.178], [9.952, 2.892, 6.89], [6.951, 3.549, 5.392], [3.434, 4.455, 7.301], [9.718, 8.455, 5.775], [8.378, 7.651, 6.31], [3.502, 1.618, 11.126], [1.853, 3.795, 10.052], [3.227, 8.516, 6.782], [0.512, 1.678, 11.115], [0.306, 5.245, 11.48], [9.53, 10.243, 11.887], [3.613, 6.975, 6.454], [5.108, 8.542, 14.944], [4.084, 6.478, 13.594], [6.135, 9.835, 6.384], [8.82, 5.834, 9.88], [0.512, 7.299, 9.22], [8.032, 8.545, 13.151], [0.296, 9.447, 7.982], [5.799, 5.492, 6.758], [4.129, 7.26, 15.019], [1.216, 9.632, 10.363], [1.496, 0.086, 22.078], [5.331, 8.84, 21.599], [1.388, 9.144, 17.783], [0.128, 0.09, 23.551], [4.256, 0.006, 19.741], [9.333, 1.836, 23.178], [1.496, 7.086, 22.077], [9.333, 8.834, 23.181], [6.601, 7.107, 19.97], [9.063, 3.879, 19.544], [2.402, 5.369, 18.327], [10.323, 8.45, 14.809], [5.376, 7.089, 23.557], [5.54, 10.054, 16.145], [8.188, 0.086, 23.606], [7.411, 5.223, 19.53], [2.608, 1.836, 21.794], [0.309, 5.366, 19.195], [2.745, 3.164, 15.881], [6.078, 0.887, 17.725], [0.129, 7.089, 23.551], [8.188, 3.587, 23.605], [4.08, 8.835, 23.182], [6.745, 7.086, 22.083], [9.002, 6.323, 18.861], [0.081, 5.342, 21.594], [2.725, 0.183, 18.442], [7.856, 1.836, 21.794], [1.429, 10.472, 20.022], [6.762, 0.021, 19.942], [7.95, 0.05, 18.172], [1.496, 3.586, 22.077], [2.351, 7.216, 17.511], [8.187, 7.085, 23.608], [5.376, 0.088, 23.555], [7.857, 5.337, 21.794], [1.284, 3.579, 20.0], [5.402, 1.736, 19.424], [7.859, 8.836, 21.795], [5.377, 3.588, 23.557], [4.08, 5.336, 23.183], [3.778, 8.227, 18.56], [9.725, 5.339, 14.664], [4.081, 1.835, 23.184], [4.496, 2.667, 15.116], [8.985, 8.79, 18.26], [0.082, 8.84, 21.594], [5.33, 5.341, 21.6], [6.524, 8.79, 17.71], [0.128, 3.588, 23.549], [2.936, 3.587, 23.605], [6.012, 1.22, 15.09], [7.045, 5.132, 14.88], [10.344, 2.262, 19.324], [9.451, 0.441, 19.458], [6.745, 0.085, 22.083], [3.646, 2.213, 18.677], [6.438, 3.482, 19.885], [6.923, 5.762, 17.642], [2.936, 0.086, 23.606], [0.123, 9.029, 19.422], [0.081, 1.841, 21.592], [2.609, 8.836, 21.791], [1.267, 1.558, 17.949], [9.332, 5.336, 23.179], [6.744, 3.587, 22.083], [5.33, 1.842, 21.599], [2.314, 3.424, 17.726], [0.463, 6.552, 17.054], [2.935, 7.086, 23.604], [5.391, 8.785, 19.491], [2.608, 5.336, 21.792], [1.091, 7.222, 19.795], [8.8, 4.103, 16.66], [0.309, 3.842, 17.767], [2.658, 7.758, 15.546], [8.418, 2.79, 14.585], [7.93, 7.423, 17.69], [5.952, 5.21, 16.213], [1.649, 9.987, 15.192], [8.537, 1.7, 17.145], [8.571, 8.732, 14.814], [8.42, 4.341, 12.115], [3.674, 0.038, 16.614], [7.777, 1.475, 15.481], [10.084, 6.812, 15.53], [8.344, 4.46, 13.919], [3.459, 1.285, 13.913], [8.381, 7.395, 15.991], [7.884, 10.15, 15.669], [5.463, 3.585, 16.592]]}, "structure_after_r2SCAN": {"cell_angstrom": [10.5, 10.5, 29.0], "elements": "O O Si Si O O O O O Si O O O Si Si Si O O Si O Si O O Si O Si O Si O O O O O O O Si Si O Si O Si Si Si O O O Si Si O Si O O O O Si O O Si O O O O O O Si O O O O O Si O Hf O O O O Hf Hf Hf O O O O O Hf O Hf O Hf O O O O Hf Hf O O Hf O O O Hf Hf Hf O O O O Hf O O Hf O O Hf Hf O O O O O O O O Hf O Hf O O O O Hf O O O Hf Hf O Hf O O Hf O O Sr O O O Al Al Sr O Al O O Al Al Al O O O O", "tags": "0101110001010011111010110011101101100000001000010100000110111011010100112212122211112121211122221212111212221122211211221221111211121221222112121111111111111111111", "positions_angstrom": [[4.548, 9.423, 6.434], [9.865, 3.541, 9.584], [1.286, 8.733, 9.043], [0.828, 2.613, 9.864], [5.14, 3.586, 13.374], [4.564, 10.138, 9.707], [8.358, 1.677, 8.604], [8.595, 7.397, 7.898], [8.01, 4.345, 7.709], [4.318, 6.419, 10.414], [7.079, 8.586, 5.944], [1.731, 0.06, 12.626], [4.397, 6.359, 8.821], [4.321, 5.8, 7.324], [5.247, 9.347, 10.998], [3.324, 0.57, 12.456], [8.829, 8.395, 10.339], [4.924, 5.99, 16.114], [9.47, 4.774, 10.924], [0.946, 1.65, 8.586], [9.352, 7.28, 9.328], [2.76, 8.645, 8.356], [5.99, 1.623, 9.831], [4.389, 4.806, 12.709], [8.089, 6.135, 5.718], [7.242, 4.876, 6.365], [6.824, 9.708, 11.247], [4.387, 1.271, 9.748], [4.278, 9.775, 12.219], [6.336, 0.711, 5.462], [5.08, 7.768, 10.804], [2.704, 6.326, 10.707], [6.229, 2.314, 7.502], [4.966, 5.161, 11.196], [2.804, 4.4, 12.452], [0.662, 1.818, 6.976], [0.393, 9.435, 6.368], [3.767, 2.085, 8.436], [6.037, 2.273, 5.904], [2.039, 2.406, 6.4], [8.977, 3.139, 8.173], [6.831, 1.205, 8.502], [0.559, 0.099, 11.497], [0.237, 0.528, 6.069], [6.647, 10.227, 7.881], [4.456, 2.57, 5.763], [3.451, 2.866, 7.019], [8.312, 9.142, 11.697], [1.895, 8.942, 5.927], [1.984, 4.952, 11.197], [9.952, 2.892, 6.89], [6.951, 3.549, 5.392], [3.434, 4.455, 7.301], [9.718, 8.455, 5.775], [8.378, 7.651, 6.31], [3.509, 1.534, 11.1], [1.923, 3.765, 10.027], [3.227, 8.516, 6.782], [0.514, 1.687, 11.101], [0.416, 5.206, 11.454], [9.54, 10.254, 11.885], [3.613, 6.975, 6.454], [5.596, 8.229, 14.786], [4.41, 6.209, 13.5], [6.135, 9.835, 6.384], [8.872, 5.86, 9.928], [0.512, 7.299, 9.22], [8.238, 8.343, 13.057], [0.296, 9.447, 7.982], [5.799, 5.492, 6.758], [4.551, 7.009, 14.907], [1.224, 9.647, 10.354], [2.039, -0.211, 21.891], [5.874, 8.543, 21.412], [1.859, 8.884, 17.614], [0.67, -0.207, 23.364], [4.78, -0.272, 19.565], [9.876, 1.539, 22.991], [2.038, 6.789, 21.89], [9.876, 8.538, 22.994], [7.148, 6.835, 19.774], [9.579, 3.572, 19.409], [2.87, 5.093, 18.198], [10.684, 8.149, 14.543], [5.919, 6.792, 23.37], [5.979, 9.767, 15.981], [8.731, -0.211, 23.42], [7.915, 4.922, 19.368], [3.151, 1.539, 21.608], [0.809, 5.063, 19.059], [3.241, 3.052, 15.742], [6.582, 0.602, 17.519], [0.671, 6.792, 23.365], [8.73, 3.29, 23.418], [4.623, 8.538, 22.995], [7.287, 6.789, 21.896], [9.506, 5.997, 18.652], [0.623, 5.045, 21.407], [3.242, -0.094, 18.28], [8.399, 1.54, 21.608], [1.939, 10.193, 19.841], [7.287, -0.273, 19.741], [8.455, -0.248, 17.961], [2.038, 3.289, 21.89], [2.808, 6.935, 17.372], [8.73, 6.788, 23.421], [5.919, -0.209, 23.369], [8.4, 5.04, 21.607], [1.826, 3.268, 19.82], [5.924, 1.445, 19.242], [8.401, 8.539, 21.608], [5.919, 3.291, 23.37], [4.623, 5.039, 22.996], [4.271, 7.973, 18.378], [10.078, 5.062, 14.465], [4.624, 1.538, 22.997], [4.919, 2.42, 14.942], [9.473, 8.483, 18.091], [0.624, 8.544, 21.408], [5.873, 5.044, 21.413], [7.005, 8.501, 17.532], [0.67, 3.291, 23.363], [3.478, 3.29, 23.418], [6.398, 0.914, 14.871], [7.344, 4.945, 14.688], [10.867, 1.965, 19.176], [9.971, 0.147, 19.24], [7.288, -0.212, 21.897], [4.176, 1.923, 18.482], [6.959, 3.176, 19.685], [7.388, 5.461, 17.486], [3.479, -0.211, 23.419], [0.613, 8.761, 19.248], [0.623, 1.544, 21.406], [3.152, 8.54, 21.604], [1.784, 1.282, 17.772], [9.875, 5.039, 22.992], [7.287, 3.29, 21.896], [5.872, 1.545, 21.412], [2.813, 3.156, 17.597], [0.96, 6.27, 16.793], [3.478, 6.789, 23.418], [5.895, 8.499, 19.316], [3.151, 5.04, 21.606], [1.591, 6.946, 19.568], [9.308, 3.818, 16.507], [0.8, 3.556, 17.614], [3.107, 7.566, 15.415], [8.75, 2.546, 14.425], [8.394, 7.124, 17.557], [6.366, 4.958, 16.094], [1.957, 9.724, 15.16], [9.015, 1.419, 16.935], [8.937, 8.44, 14.67], [8.558, 4.161, 12.017], [4.129, -0.227, 16.423], [8.147, 1.215, 15.331], [10.508, 6.53, 15.324], [8.635, 4.222, 13.807], [3.633, 1.125, 13.883], [8.831, 7.109, 15.852], [8.319, 9.887, 15.528], [5.946, 3.297, 16.39]]}, "run_times": ["melt and quench of 2 cells with the learned potential PET-MAD, 64 runs (163 atoms): 3,071 to 5,896 s each on 4 vCPUs (AMD EPYC, Intel Xeon).", "r²SCAN relaxation, 128 runs (163 atoms): 116 to 960 s each on 16 vCPUs (AMD EPYC, Intel Xeon).", "HSE06 single point, 4 runs (163 atoms): 497 to 855 s each on 16 vCPUs (AMD EPYC, Intel Xeon)."]}